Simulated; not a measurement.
{"series": "Exchange of Cl in SiCl4 with a co-reactant, in the gas", "what_changes": "the co-reactant", "about": "These values are gathered from the members' own records, and the series may have further members that aren't given here. A pair of members is compared in the methods that have both. The methods disagree on it if two put it in opposite orders, each by more than any stated margin, and it's otherwise too close to tell if one is within that margin. Signs are counted likewise. A percentage is null where the mean size is within the margin. Agreement between methods doesn't show that they're right.", "quantities": [{"quantity": "the reaction's enthalpy at 298 K, in kJ/mol", "methods_and_checks": ["Single points, in Gaussian bases, on PBE0-D3(BJ) structures, with shared vibrational and spin–orbit terms. CCSD(T) is in a triple-zeta basis, with MP2's correction to quadruple zeta. A member may never have been made. The check that follows covers only the members that are marked as within it. On 30 measured exchange enthalpies (nearly all the mean, per ligand, of replacing all of a centre's halides, methyls or hydrides with HF or water), ωB97M-V is off by a mean of 5 kJ/mol (11%), and passes the marks that were set beforehand."], "members": [{"member": "HF, which leaves F on the centre and gives H–Cl", "note": "It's within the check.", "ωB97M-V": -51.3, "PBE0-D3(BJ)": -42.9, "r²SCAN-D4": -54.0, "ωB97M(2)": -51.8, "CCSD(T)": -53.8}, {"member": "NH3, which leaves NH2 on the centre and gives H–Cl", "note": "It's within the check.", "ωB97M-V": 14.5, "PBE0-D3(BJ)": 17.2, "r²SCAN-D4": 16.8, "ωB97M(2)": 14.0, "CCSD(T)": 13.4}, {"member": "H2O, which leaves OH on the centre and gives H–Cl", "note": "It's within the check.", "ωB97M-V": -20.3, "PBE0-D3(BJ)": -14.8, "r²SCAN-D4": -21.3, "ωB97M(2)": -21.2, "CCSD(T)": -22.4}, {"member": "H2S, which leaves SH on the centre and gives H–Cl", "ωB97M-V": 33.3, "PBE0-D3(BJ)": 28.1, "r²SCAN-D4": 31.8, "ωB97M(2)": 32.1, "CCSD(T)": 32.3}], "agreement": {"margin": 4.0, "all methods": {"on_each_member's_sign": {"agree": 4, "disagree": 0}, "on_each_pair's_order": {"agree": 6, "disagree": 0}}, "PBE0-D3(BJ) against ωB97M-V": {"on_each_member's_sign": {"agree": 4, "disagree": 0}, "on_each_pair's_order": {"agree": 6, "disagree": 0}, "mean_difference": 2.85, "mean_absolute_difference_as_percent_of_the_mean_size": 18.3, "mean_absolute_difference_in_changes_between_members_as_percent_of_their_mean_size": 15.1}, "r²SCAN-D4 against ωB97M-V": {"on_each_member's_sign": {"agree": 4, "disagree": 0}, "on_each_pair's_order": {"agree": 6, "disagree": 0}, "mean_difference": -0.725, "mean_absolute_difference_as_percent_of_the_mean_size": 6.3, "mean_absolute_difference_in_changes_between_members_as_percent_of_their_mean_size": 5.4}, "ωB97M(2) against ωB97M-V": {"on_each_member's_sign": {"agree": 4, "disagree": 0}, "on_each_pair's_order": {"agree": 6, "disagree": 0}, "mean_difference": -0.775, "mean_absolute_difference_as_percent_of_the_mean_size": 2.6, "mean_absolute_difference_in_changes_between_members_as_percent_of_their_mean_size": 0.9}, "CCSD(T) against ωB97M-V": {"on_each_member's_sign": {"agree": 4, "disagree": 0}, "on_each_pair's_order": {"agree": 6, "disagree": 0}, "mean_difference": -1.67, "mean_absolute_difference_as_percent_of_the_mean_size": 5.6, "mean_absolute_difference_in_changes_between_members_as_percent_of_their_mean_size": 1.9}}}, {"quantity": "the saddle point's enthalpy over the separate reactants at 298 K, in kJ/mol", "methods_and_checks": ["Single points, in Gaussian bases, on PBE0-D3(BJ) structures, with shared vibrational and spin–orbit terms. CCSD(T) is in a triple-zeta basis, with MP2's correction to quadruple zeta. A member may never have been made. The check that follows covers only the members that are marked as within it. A check on 9 measured activation energies (of β-hydride elimination from alkyls of B, Al and Ga, and of the decay of SiH4, Si2H6 and GeH4) missed its marks, as only 5 gave a saddle in PBE0. With ωB97M-V added for such saddles, 9 of the same cases give one, and ωB97M-V is off by a mean of 10 kJ/mol (6.3%), and most on Si2H6, whose saddle lies under its products. Its changes between like molecules are 83% off, and too few are clear for a verdict. Any complex of the two reactants isn't calculated here. Where a Lewis acid meets a base such as NH3 or H2O, the barrier from their complex can be higher by 100 kJ/mol or more."], "members": [{"member": "HF, which leaves F on the centre and gives H–Cl", "ωB97M-V": 119.3, "PBE0-D3(BJ)": 116.2, "r²SCAN-D4": 104.3, "ωB97M(2)": 127.7, "CCSD(T)": 132.2}, {"member": "NH3, which leaves NH2 on the centre and gives H–Cl", "ωB97M-V": 71.8, "PBE0-D3(BJ)": 63.3, "r²SCAN-D4": 64.4, "ωB97M(2)": 75.6, "CCSD(T)": 78.4}, {"member": "H2O, which leaves OH on the centre and gives H–Cl", "ωB97M-V": 86.3, "PBE0-D3(BJ)": 81.1, "r²SCAN-D4": 76.5, "ωB97M(2)": 93.2, "CCSD(T)": 95.9}, {"member": "H2S, which leaves SH on the centre and gives H–Cl", "ωB97M-V": 161.9, "PBE0-D3(BJ)": 137.9, "r²SCAN-D4": 139.9, "ωB97M(2)": 168.3, "CCSD(T)": 169.1}], "agreement": {"margin": 4.0, "all methods": {"on_each_member's_sign": {"agree": 4, "disagree": 0}, "on_each_pair's_order": {"agree": 6, "disagree": 0}}, "PBE0-D3(BJ) against ωB97M-V": {"on_each_member's_sign": {"agree": 4, "disagree": 0}, "on_each_pair's_order": {"agree": 6, "disagree": 0}, "mean_difference": -10.2, "mean_absolute_difference_as_percent_of_the_mean_size": 9.3, "mean_absolute_difference_in_changes_between_members_as_percent_of_their_mean_size": 21.8}, "r²SCAN-D4 against ωB97M-V": {"on_each_member's_sign": {"agree": 4, "disagree": 0}, "on_each_pair's_order": {"agree": 6, "disagree": 0}, "mean_difference": -13.5, "mean_absolute_difference_as_percent_of_the_mean_size": 12.3, "mean_absolute_difference_in_changes_between_members_as_percent_of_their_mean_size": 16.2}, "ωB97M(2) against ωB97M-V": {"on_each_member's_sign": {"agree": 4, "disagree": 0}, "on_each_pair's_order": {"agree": 6, "disagree": 0}, "mean_difference": 6.38, "mean_absolute_difference_as_percent_of_the_mean_size": 5.8, "mean_absolute_difference_in_changes_between_members_as_percent_of_their_mean_size": 4.7}, "CCSD(T) against ωB97M-V": {"on_each_member's_sign": {"agree": 4, "disagree": 0}, "on_each_pair's_order": {"agree": 6, "disagree": 0}, "mean_difference": 9.07, "mean_absolute_difference_as_percent_of_the_mean_size": 8.3, "mean_absolute_difference_in_changes_between_members_as_percent_of_their_mean_size": 7.0}}}]}